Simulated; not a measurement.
{"subject": "a clean grain boundary", "material": "Nb (bcc)", "boundary": "Σ29 (730)[001] symmetric tilt boundary", "method": "Plane-wave PAW DFT in our DFT code, at 0 K, without vibrations or spin–orbit coupling. The cell is a periodic bicrystal of 58 atoms, with two equivalent boundaries about 13 Å apart. r²SCAN relaxed its atoms (to 0.01 eV/Å, from a shaken start in place of the program's test for saddles) and its third vector, with the other two held at r²SCAN's bulk lattice. The boundary's energy is the bicrystal's excess over the perfect crystal, on the same k-points in the plane. The work of separation is the energy to part one boundary into two faces in the same repeat, so it has no plastic work and no larger reconstruction. The faces are as the cut leaves them, and may keep part of the boundary. r²SCAN relaxed the faces on a coarser mesh, and their energy is on the bicrystal's. The values in PBEsol and RPBE are single points on r²SCAN's structures, scaled evenly to each method's own bulk volume. The bicrystal's mesh has 78 k-points, a Gaussian smearing of 0.15 eV is extrapolated to none, and the smooth cutoff's middle is 450 eV in r²SCAN, 450 eV in PBEsol and 450 eV in RPBE. The search for lower electronic states was on for these energies.", "search": "Potentials only proposed the structures. 879 trials, many with annealing, varied the grains' slide and the boundary's number of atoms, in repeats of up to 2 coincidence cells. Most ran on the learned potential NEP89, and the learned potential PET-MAD ranked the best. The first two searches, which were independent, ended on the same energy. r²SCAN relaxed 4 candidates, and this is the lowest that ended soundly, or the simplest within 0.003 J/m² plus 0.7% of it. The cut is the weakest that the potential found among 47 flat and wavy ones, with the two weakest compared in r²SCAN.", "lab_check": "This sort missed its lab check, of clean boundaries in metals. The median of three of our higher-energy boundaries stood for a polycrystal. The energies were measured hot, and ours are at 0 K. Works of separation are unchecked.", "our_tests": "These are of samples from all our crystals. Of 62 boundaries searched again, about three times as long and from other seeds, 4 fell by 3 to 5% in energy and no other by over 1%. In 30, grains 1.7 times as thick changed the energy by 1.3% on average (at most 6.5%), and the excess volume by 0.03 Å (10% of its mean). Relaxing 13 again, with no symmetry and the program's own tolerances and test for saddles, left 12 within 0.5%, while one grain of the other transformed. On six, VASP's r²SCAN was within 3% of our DFT code's in the work of separation, and in the energy within 4%, or 0.003 J/m² for a twin of 0.02.", "doubts": ["Some of these results are doubtful; see the notes after them."], "geometry": {"relation": "The upper grain is the lower one turned by 180° about the boundary's normal.", "disorientation_deg": 43.6, "lower_grain's_directions": {"x": "[001]", "y": "[3-70]"}, "r²SCAN_lattice_constants_A": [3.303, 3.303, 3.303], "in_series": ["symmetric tilt about [001], at 46.4° (the tilt angle, which is 0° on (100))"]}, "boundary_energy_J_m2": {"r²SCAN": 1.238, "PBEsol": 1.342, "RPBE": 1.218}, "work_of_separation_J_m2": {"r²SCAN": 3.57, "PBEsol": 3.76, "RPBE": 3.01}, "agreement": "The methods agree on the sign of the boundary's energy, and span 10% of r²SCAN's value. The methods agree on the sign of the work of separation, and span 21% of r²SCAN's value.", "r²SCAN_plain_faces": {"about": "r²SCAN relaxed the perfect crystal's slab, 14 Å thick or more and in its smallest repeat, at the flat cut on this plane that the potential found weakest. Where the grains' planes differ, it's the mean of their two slabs. The work to those faces is the work of that cleaving less the boundary's energy.", "work_of_cleaving_the_perfect_crystal_J_m2": 4.81, "work_of_separation_to_those_faces_J_m2": 3.57}, "r²SCAN_form": {"about": "A bond joins atoms within 3.99 Å. An atom is disturbed if its nearest shells, of twelve or more atoms, lie, as a root mean square, over a tenth of the shortest bond from their places in either grain. A hole's radius is the distance from its middle to the nearest nucleus. Counts are for one boundary.", "excess_volume_A3_per_A2": 0.26, "repeat_in_coincidence_cells": 1, "repeat's_area_A2": 41.6, "the_boundary's_plane_is": "no mirror or glide plane", "disturbed_atoms_per_nm2": 33.7, "net_bonds_missing_per_nm2": 4.8, "bonds_cut_in_separation_per_nm2": 52.9, "shortest_distances_A": {"bicrystal": {"Nb–Nb": 2.55}, "bulk": {"Nb–Nb": 2.86}}, "roomiest_hole's_radius_A": {"bicrystal": 2.18, "bulk": 1.85}}, "r²SCAN_sites": {"about": "The 12 most disturbed of the boundary's unlike sites, and then the bulk's.", "columns": ["element", "height_over_the_boundary_A", "in_each_repeat", "bonds", "shortest_bond_A", "mean_bond_A", "voronoi_volume_A3", "bader_charge_e"], "rows": [["Nb", 0.0, 1, 14, 2.69, 3.2, 20.4, 0.05], ["Nb", 0.0, 1, 16, 2.59, 3.26, 20.0, 0.01], ["Nb", 1.06, 2, 13, 2.55, 3.02, 17.7, -0.13], ["Nb", 1.22, 2, 14, 2.73, 3.12, 18.9, 0.03], ["Nb", 1.32, 2, 14, 2.73, 3.14, 20.0, 0.1], ["Nb", 2.34, 2, 13, 2.59, 3.03, 18.1, -0.06], ["Nb", 2.32, 2, 13, 2.69, 3.05, 18.6, -0.05], ["Nb", 3.13, 2, 14, 2.74, 3.06, 17.6, -0.03], ["Nb", 3.31, 2, 14, 2.74, 3.07, 18.2, -0.01], ["Nb", 3.75, 2, 14, 2.7, 3.05, 18.2, 0.07], ["Nb", 4.37, 2, 14, 2.64, 3.06, 18.0, -0.02], ["Nb", 4.51, 2, 14, 2.7, 3.05, 17.9, -0.01], ["Nb", "bulk", null, 14, 2.86, 3.05, 18.0, 0.0]]}, "r²SCAN_other_forms": [{"repeat_in_coincidence_cells": 1, "boundary_energy_J_m2": 1.269, "excess_volume_A3_per_A2": 0.2}], "r²SCAN_structure": {"about": "The relaxed bicrystal, in Cartesian Å. One boundary lies at z = 12.83, and the other at about 0.", "cell": [[3.303, 0.0, 0.0], [1.652, 12.579, 0.0], [0.0, 0.0, 25.669]], "atoms": ["Nb 1.65 2.15 0.00", "Nb 3.30 9.91 0.00", "Nb 0.70 4.66 1.06", "Nb 4.34 12.12 1.22", "Nb 2.51 6.98 1.32", "Nb 4.35 9.06 2.32", "Nb 0.64 1.71 2.34", "Nb 2.34 3.93 3.13", "Nb 2.65 11.20 3.31", "Nb 4.10 6.13 3.75", "Nb 2.51 0.83 4.37", "Nb 2.51 8.18 4.51", "Nb 0.80 3.12 5.26", "Nb 4.20 10.33 5.40", "Nb 2.44 5.26 6.07", "Nb 0.91 0.00 6.42", "Nb 4.09 7.32 6.76", "Nb 2.55 2.25 7.44", "Nb 2.45 9.46 7.57", "Nb 0.86 4.40 8.33", "Nb 4.16 11.74 8.46", "Nb 2.45 6.45 9.08", "Nb 1.00 1.37 9.52", "Nb 4.00 8.64 9.70", "Nb 2.30 10.87 10.49", "Nb 2.70 3.52 10.52", "Nb 0.86 5.60 11.52", "Nb 2.69 0.46 11.61", "Nb 2.35 7.92 11.77", "Nb 1.65 2.67 12.83", "Nb 3.30 10.42 12.83", "Nb 4.25 7.92 13.90", "Nb 0.62 0.46 14.06", "Nb 2.44 5.60 14.15", "Nb 0.60 3.52 15.15", "Nb 4.31 10.87 15.18", "Nb 2.61 8.64 15.97", "Nb 2.30 1.37 16.15", "Nb 0.86 6.45 16.59", "Nb 2.45 11.74 17.21", "Nb 2.44 4.40 17.34", "Nb 4.16 9.46 18.10", "Nb 0.75 2.25 18.23", "Nb 2.51 7.32 18.91", "Nb 2.39 0.00 19.25", "Nb 0.86 5.26 19.60", "Nb 2.40 10.33 20.27", "Nb 2.50 3.12 20.41", "Nb 4.09 8.18 21.16", "Nb 0.80 0.83 21.29", "Nb 2.51 6.13 21.92", "Nb 3.96 11.20 22.36", "Nb 0.96 3.93 22.54", "Nb 2.66 1.71 23.32", "Nb 2.25 9.06 23.35", "Nb 4.10 6.98 24.35", "Nb 2.27 12.12 24.45", "Nb 2.60 4.66 24.61"]}, "notes_on_the_results": {"doubts": ["The grains are distorted even in their middles (an atom's neighbours lie up to 0.16 Å from their places), so the two boundaries interact. ", "Its other forms may differ from it only in their grains' thickness."]}, "run_times": ["search for the boundary's low forms, on the learned potential NEP89 (in LAMMPS) and the learned potential PET-MAD, 2 runs: 303 to 419 s each on 16 vCPUs (AMD EPYC).", "r²SCAN relaxation of the bulk, in our DFT code (1 atoms): 16 s on 16 vCPUs (AMD EPYC).", "r²SCAN relaxation of one form of the boundary, with single points of it and of the perfect crystal, in our DFT code, 4 runs (58 atoms): 285 to 735 s each on 16 vCPUs (AMD EPYC, AMD EPYC 9755, Intel Xeon).", "r²SCAN single points of the bicrystal and the perfect crystal, in our DFT code, 2 runs (58 atoms): 774 to 2,696 s each on 16 vCPUs (AMD EPYC, Intel Xeon).", "search for the weakest cut, on the learned potential PET-MAD (58 atoms): 54 s on 16 vCPUs (AMD EPYC).", "r²SCAN relaxation and single point of the cleaved cell, in our DFT code, 3 runs (33 to 58 atoms): 364 to 1,966 s each on 16 vCPUs (AMD EPYC, Intel Xeon).", "PBEsol relaxation of the bulk, in our DFT code (1 atoms): 12 s on 16 vCPUs (AMD EPYC).", "PBEsol single points of the bicrystal and the perfect crystal, in our DFT code (58 atoms): 586 s on 16 vCPUs (Intel Xeon).", "PBEsol single point of the cleaved cell, in our DFT code (58 atoms): 928 s on 16 vCPUs (Intel Xeon).", "RPBE relaxation of the bulk, in our DFT code (1 atoms): 12 s on 16 vCPUs (AMD EPYC).", "RPBE single points of the bicrystal and the perfect crystal, in our DFT code (58 atoms): 446 s on 16 vCPUs (Intel Xeon).", "RPBE single point of the cleaved cell, in our DFT code (58 atoms): 684 s on 16 vCPUs (Intel Xeon).", "search for the perfect crystal's weakest flat cut, on the learned potential PET-MAD (33 atoms): 30 s on 8 vCPUs (AMD EPYC)."]}